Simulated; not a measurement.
{"formula": "Li3In2(PO4)3", "space_group": "P2_1/c", "property": "electric field gradients and quadrupole couplings", "method": {"name": "r²SCAN", "program": "dft", "known_error": "In our tests on 74 crystals, 83 quadrupole couplings of various elements lay typically 10% from the measured ones, and within 25% four times in five, though small ones can be far off."}, "notes": ["The gradients are for atoms at rest. Vzz is the tensor's principal value of largest size. A coupling is the size of eQVzz/h, for the isotope's tabulated quadrupole moment Q (Stone, IAEA, INDC(NDS)-0833, 2021). A site's number counts its element's sites in the structure's order.", "Spin–orbit coupling is left out, which can move the gradients at and beside In. In our tests it moved some heavy elements' by next to nothing, and Bi's in Bi₂Se₃ by over half.", "The remaining notes are on the crystal's structure and ground state.", "The gap in r²SCAN is typically 20 to 30% too narrow, by our tests."], "caution": "Some of these results are doubtful; see the notes after them.", "structure": {"cell": {"a": 8.57, "b": 8.913, "c": 14.941, "beta": 124.9}, "sites": [["Li", "4e", 0.0016, 0.2172, 0.18], ["Li", "4e", 0.2846, 0.0112, 0.8489], ["Li", "4e", 0.3989, 0.0846, 0.3152], ["In", "4e", 0.1371, 0.037, 0.3966], ["In", "4e", 0.3392, 0.0308, 0.1021], ["P", "4e", 0.0369, 0.609, 0.6537], ["P", "4e", 0.268, 0.1218, 0.6579], ["P", "4e", 0.4455, 0.7475, 0.4911], ["O", "4e", 0.0183, 0.7373, 0.194], ["O", "4e", 0.1342, 0.0047, 0.2499], ["O", "4e", 0.1364, 0.0773, 0.6952], ["O", "4e", 0.1437, 0.6163, 0.6005], ["O", "4e", 0.1611, 0.1012, 0.5358], ["O", "4e", 0.1668, 0.045, 0.9273], ["O", "4e", 0.2434, 0.6889, 0.9393], ["O", "4e", 0.3014, 0.208, 0.1835], ["O", "4e", 0.4062, 0.1281, 0.448], ["O", "4e", 0.4511, 0.0292, 0.7213], ["O", "4e", 0.4517, 0.6705, 0.4013], ["O", "4e", 0.4915, 0.6356, 0.582]], "relaxed_in": "r²SCAN", "starting_structure": "a calculated one from the Materials Project"}, "values": {"sites": {"Li1": {"Vzz_1e21_V_per_m2": -0.095, "asymmetry": 0.73, "isotope": "7Li", "quadrupole_coupling_size_MHz": 0.092, "highest_NQR_line_MHz": 0.05}, "Li2": {"Vzz_1e21_V_per_m2": 0.07, "asymmetry": 0.74, "isotope": "7Li", "quadrupole_coupling_size_MHz": 0.068, "highest_NQR_line_MHz": 0.037}, "Li3": {"Vzz_1e21_V_per_m2": -0.124, "asymmetry": 0.94, "isotope": "7Li", "quadrupole_coupling_size_MHz": 0.12, "highest_NQR_line_MHz": 0.068}, "In1": {"Vzz_1e21_V_per_m2": -3.29, "asymmetry": 0.46, "Vzz_axis": "at 21° to its shortest bond (to O)", "isotope": "115In", "quadrupole_coupling_size_MHz": 61.4, "highest_NQR_line_MHz": 10.1}, "In2": {"Vzz_1e21_V_per_m2": 5.54, "asymmetry": 0.89, "Vzz_axis": "at 61° to its shortest bond (to O)", "isotope": "115In", "quadrupole_coupling_size_MHz": 103, "highest_NQR_line_MHz": 16.1}, "P1": {"Vzz_1e21_V_per_m2": -1.92, "asymmetry": 0.47}, "P2": {"Vzz_1e21_V_per_m2": -1.41, "asymmetry": 0.95}, "P3": {"Vzz_1e21_V_per_m2": -0.74, "asymmetry": 0.82}, "O1": {"Vzz_1e21_V_per_m2": 9.73, "asymmetry": 0.47, "isotope": "17O", "quadrupole_coupling_size_MHz": 6.02, "highest_NQR_line_MHz": 1.74}, "O2": {"Vzz_1e21_V_per_m2": 9.37, "asymmetry": 0.23, "isotope": "17O", "quadrupole_coupling_size_MHz": 5.8, "highest_NQR_line_MHz": 1.72}, "O3": {"Vzz_1e21_V_per_m2": 9.34, "asymmetry": 0.4, "isotope": "17O", "quadrupole_coupling_size_MHz": 5.78, "highest_NQR_line_MHz": 1.69}, "O4": {"Vzz_1e21_V_per_m2": 9.96, "asymmetry": 0.36, "isotope": "17O", "quadrupole_coupling_size_MHz": 6.17, "highest_NQR_line_MHz": 1.81}, "O5": {"Vzz_1e21_V_per_m2": 11.3, "asymmetry": 0.11, "isotope": "17O", "quadrupole_coupling_size_MHz": 7.0, "highest_NQR_line_MHz": 2.1}, "O6": {"Vzz_1e21_V_per_m2": 8.76, "asymmetry": 0.63, "isotope": "17O", "quadrupole_coupling_size_MHz": 5.42, "highest_NQR_line_MHz": 1.52}, "O7": {"Vzz_1e21_V_per_m2": 9.83, "asymmetry": 0.52, "isotope": "17O", "quadrupole_coupling_size_MHz": 6.08, "highest_NQR_line_MHz": 1.74}, "O8": {"Vzz_1e21_V_per_m2": 9.8, "asymmetry": 0.43, "isotope": "17O", "quadrupole_coupling_size_MHz": 6.07, "highest_NQR_line_MHz": 1.76}, "O9": {"Vzz_1e21_V_per_m2": 10.4, "asymmetry": 0.4, "isotope": "17O", "quadrupole_coupling_size_MHz": 6.43, "highest_NQR_line_MHz": 1.87}, "O10": {"Vzz_1e21_V_per_m2": 9.73, "asymmetry": 0.37, "isotope": "17O", "quadrupole_coupling_size_MHz": 6.03, "highest_NQR_line_MHz": 1.76}, "O11": {"Vzz_1e21_V_per_m2": 9.78, "asymmetry": 0.28, "isotope": "17O", "quadrupole_coupling_size_MHz": 6.06, "highest_NQR_line_MHz": 1.79}, "O12": {"Vzz_1e21_V_per_m2": 9.63, "asymmetry": 0.34, "isotope": "17O", "quadrupole_coupling_size_MHz": 5.96, "highest_NQR_line_MHz": 1.75}}}, "ground_state": {"method": "r²SCAN", "program": "dft", "energy_above_hull_meV_per_atom": 7, "magnetic_order": "none"}, "notes_on_the_results": {"notes": ["By Löwdin's projections, In1's p orbital along the axis of Vzz holds 0.38 electrons, and the two across it 0.37 each on average; In2's p orbital along the axis of Vzz holds 0.36 electrons, and the two across it 0.38 each on average. These counts move charge from anions to cations, so they compare only between sites with like neighbours, and to about 0.03 electron. In our tests an imbalance of under 0.2 electron followed the gradient poorly.", "Where the asymmetry is near 1, Vzz's sign and axis say little."]}, "run_times": {"this_property": ["r²SCAN single point with electric field gradients (80 atoms, 48 k-points): 47 s on 16 vCPUs (Intel Xeon).", "r²SCAN single point (80 atoms, 48 k-points): 69 s on 16 vCPUs (Intel Xeon).", "Together these used 31 vCPU-minutes."]}}